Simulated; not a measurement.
{"material": "Si₀.₃₁₂₅Ge₀.₆₈₇₅/Si₀.₇₅Ge₀.₁₅₆₂₅Sn₀.₀₉₃₇₅ on Ge(001)", "family": "junctions of silicon, germanium and tin", "design": {"substrate": "Ge", "face": "001", "first": "Si0.3125Ge0.6875", "second": "Si0.75Ge0.15625Sn0.09375"}, "junction": "Si₀.₃₁₂₅Ge₀.₆₈₇₅/Si₀.₇₅Ge₀.₁₅₆₂₅Sn₀.₀₉₃₇₅ on Ge(001)", "substrate": "Ge", "face": "001", "method": "VASP 6.6.1, with our DFT code for larger cells. Each layer is strained to the substrate's lattice and relaxed in r²SCAN+rVV10. Its band edges are HSE06's, plus the shift that spin–orbit coupling gives the valence edge in r²SCAN. A superlattice of the two, relaxed in r²SCAN, lines them up. An alloy's conduction edge is the centre of its lowest unfolded valley. An alloy's valence edge comes from the centre of its cell's three top levels, split again by the standard three-band formula, with its parents' calculated splitting under this strain and the cell's own strength of spin–orbit coupling. For both layers, our DFT code then relaxed the small cell and several random ones of 256 atoms in r²SCAN+rVV10, under the same strain, and calculated their levels in HSE06. The random cells' mean edges take the place of the small cell's. They are lined up with that cell by the mean potential at their atoms. The two programs' energies are matched at the small cell's highest filled and lowest empty levels, and our DFT code's unfolded weights are scaled to match VASP's in the small cell. The superlattice, the spin–orbit shift and the structures that are shown are the small cell's. In each random cell, the top levels that the strain leaves within 0.1 eV of the highest are averaged and split again, and a valley's centre leaves out levels over 1 eV above its median.", "check_against_measurements": {"summary": "Against 19 measured junctions on (001), the barrier for holes missed by 0.10 eV on average, which passed narrowly. Most were measured by only one laboratory each, 17 have pure silicon as one side, and only three differ in tin, by up to 10%. The four barriers for electrons all join silicon to alloys with at most 35% germanium, so those in germanium-rich or tin alloys are unchecked, as are junctions of germanium with its tin alloys, the (110) face and the gaps.", "properties": {"barrier for holes": {"bar": "met", "least_change_taken_as_resolved": "0.2 eV"}, "barrier for electrons": {"bar": "missed, with only four measured junctions against the six needed, though those were 0.05 eV off on average", "least_change_taken_as_resolved": "0.2 eV"}}}, "limits": "The atoms are at rest and the interfaces abrupt. Each layer is taken as coherent and uniform, whether or not it could be grown so. This method's gaps are mostly too small, by up to about 0.3 eV in cubic III–V compounds, 0.5 in cubic II–VI ones and 0.9 in ZnO, so it can close a narrow gap that is really open. The random cells' standard errors are only from the scatter between them, and their edges aren't known to have converged with their size. A widely spread valley's centre is only a rough stand-in for a band edge, since real states lie below it. It depends a little on how the two programs' energies are matched, and on how far up its levels are counted. Alloys of very unlike anions can have partly localised states above their valence edge. The check against measurements was made without the larger cells, so it doesn't test that step.", "definition": "A barrier is the step in energy that a carrier meets in passing from the first layer into the second, as the mean of the superlattice's two interfaces. For electrons it is the second layer's conduction edge less the first's, and for holes the first layer's valence edge less the second's.", "barriers_eV": {"HSE06": {"electrons": -0.259, "holes": 0.191}, "HSE06 with spin–orbit coupling": {"electrons": -0.259, "holes": 0.203}}, "alignment_as_calculated": "of type II, with electrons in the second layer and holes in the first, whose edges lie 0.51 eV apart", "first_layer": {"material": "Si0.3125Ge0.6875", "cell": "one special quasirandom structure of 32 atoms, and 4 random cells of 256 for its edges", "unstrained_a_by_Vegards_law_A": 5.582, "mean_strain_in_plane_percent": 1.22, "strain_along_growth_axis_percent": -1.11, "mean_tensile_stress_in_plane_GPa": 2.0, "mean_bond_lengths_A": {"Ge–Ge": 2.453, "Si–Ge": 2.413, "Si–Si": 2.375}, "band_gap_eV": {"HSE06": 0.808, "HSE06 with spin–orbit coupling": 0.77}, "standard_errors_of_the_random_cells_mean_eV": {"valence_edge": 0.001, "conduction_edge": 0.001, "gap": 0.001}, "HSE06_valleys_above_conduction_edge_eV": {"Δ": [0.2, 0.2, 0.0], "X": [0.35, 0.35, 0.17], "L": [0.21, 0.21, 0.21, 0.21], "Γ": [0.79]}, "splitting_of_top_two_valence_bands_from_its_parents_under_this_strain_eV": 0.125, "small_cells_own_highest_level_above_the_valence_edge_eV": -0.004, "structure_before_relaxing": {"cell_A": [[7.99, 0.0, 0.0], [0.0, 7.99, 0.0], [0.0, 0.0, 11.038]], "symbols": ["Si", "Si", "Ge", "Ge", "Si", "Ge", "Si", "Si", "Si", "Ge", "Ge", "Ge", "Ge", "Ge", "Si", "Ge", "Ge", "Ge", "Ge", "Si", "Ge", "Ge", "Ge", "Ge", "Ge", "Ge", "Ge", "Ge", "Ge", "Ge", "Si", "Si"], "positions_A": [[0.0, 0.0, 0.69], [1.998, 0.0, 2.07], [1.998, 1.998, 3.449], [0.0, 1.998, 4.829], [0.0, 0.0, 6.209], [1.998, 0.0, 7.588], [1.998, 1.998, 8.968], [0.0, 1.998, 10.348], [0.0, 3.995, 0.69], [1.998, 3.995, 2.07], [1.998, 5.993, 3.449], [0.0, 5.993, 4.829], [0.0, 3.995, 6.209], [1.998, 3.995, 7.588], [1.998, 5.993, 8.968], [0.0, 5.993, 10.348], [3.995, 0.0, 0.69], [5.993, 0.0, 2.07], [5.993, 1.998, 3.449], [3.995, 1.998, 4.829], [3.995, 0.0, 6.209], [5.993, 0.0, 7.588], [5.993, 1.998, 8.968], [3.995, 1.998, 10.348], [3.995, 3.995, 0.69], [5.993, 3.995, 2.07], [5.993, 5.993, 3.449], [3.995, 5.993, 4.829], [3.995, 3.995, 6.209], [5.993, 3.995, 7.588], [5.993, 5.993, 8.968], [3.995, 5.993, 10.348]]}, "structure_after_relaxing": {"cell_A": [[7.99, 0.0, 0.0], [0.0, 7.99, 0.0], [0.0, 0.0, 11.04]], "symbols": ["Si", "Si", "Ge", "Ge", "Si", "Ge", "Si", "Si", "Si", "Ge", "Ge", "Ge", "Ge", "Ge", "Si", "Ge", "Ge", "Ge", "Ge", "Si", "Ge", "Ge", "Ge", "Ge", "Ge", "Ge", "Ge", "Ge", "Ge", "Ge", "Si", "Si"], "positions_A": [[0.03, 0.026, 0.678], [1.975, 0.001, 2.035], [2.017, 1.966, 3.438], [0.004, 1.967, 4.86], [0.004, -0.007, 6.237], [1.97, 0.003, 7.625], [1.962, 1.994, 8.997], [0.031, 1.994, 10.377], [0.006, 3.969, 0.658], [1.97, 3.994, 2.042], [1.981, 6.024, 3.413], [0.009, 6.025, 4.854], [0.008, 4.004, 6.231], [1.997, 3.992, 7.648], [2.016, 5.997, 8.991], [0.005, 5.995, 10.357], [3.965, -0.031, 0.671], [6.017, 0.006, 2.03], [5.973, 1.992, 3.462], [3.99, 1.992, 4.825], [3.99, 0.027, 6.212], [6.018, -0.024, 7.603], [6.03, 1.989, 9.003], [3.965, 1.989, 10.327], [3.991, 4.025, 0.649], [6.021, 3.989, 2.036], [6.01, 5.997, 3.436], [3.987, 5.998, 4.815], [3.984, 3.968, 6.204], [5.99, 4.019, 7.623], [5.975, 6.001, 8.997], [3.991, 6.001, 10.307]]}}, "second_layer": {"material": "Si0.75Ge0.15625Sn0.09375", "cell": "one special quasirandom structure of 32 atoms, and 4 random cells of 256 for its edges", "unstrained_a_by_Vegards_law_A": 5.569, "mean_strain_in_plane_percent": 1.45, "strain_along_growth_axis_percent": -1.32, "mean_tensile_stress_in_plane_GPa": 2.4, "mean_bond_lengths_A": {"Ge–Ge": 2.473, "Ge–Sn": 2.583, "Si–Ge": 2.422, "Si–Si": 2.385, "Si–Sn": 2.542, "Sn–Sn": 2.71}, "band_gap_eV": {"HSE06": 0.74, "HSE06 with spin–orbit coupling": 0.714}, "standard_errors_of_the_random_cells_mean_eV": {"valence_edge": 0.004, "conduction_edge": 0.002, "gap": 0.005}, "HSE06_valleys_above_conduction_edge_eV": {"Δ": [0.24, 0.24, 0.0], "X": [0.35, 0.35, 0.15], "L": [0.68, 0.68, 0.68, 0.68], "Γ": [1.76]}, "splitting_of_top_two_valence_bands_from_its_parents_under_this_strain_eV": 0.151, "small_cells_own_highest_level_above_the_valence_edge_eV": -0.006, "structure_before_relaxing": {"cell_A": [[7.99, 0.0, 0.0], [0.0, 7.99, 0.0], [0.0, 0.0, 10.988]], "symbols": ["Ge", "Si", "Si", "Si", "Si", "Si", "Si", "Ge", "Si", "Ge", "Si", "Si", "Si", "Ge", "Ge", "Si", "Si", "Si", "Si", "Si", "Si", "Si", "Si", "Si", "Si", "Sn", "Sn", "Si", "Si", "Si", "Si", "Sn"], "positions_A": [[0.0, 0.0, 0.687], [1.998, 0.0, 2.06], [1.998, 1.998, 3.434], [0.0, 1.998, 4.807], [0.0, 0.0, 6.181], [1.998, 0.0, 7.554], [1.998, 1.998, 8.928], [0.0, 1.998, 10.301], [0.0, 3.995, 0.687], [1.998, 3.995, 2.06], [1.998, 5.993, 3.434], [0.0, 5.993, 4.807], [0.0, 3.995, 6.181], [1.998, 3.995, 7.554], [1.998, 5.993, 8.928], [0.0, 5.993, 10.301], [3.995, 0.0, 0.687], [5.993, 0.0, 2.06], [5.993, 1.998, 3.434], [3.995, 1.998, 4.807], [3.995, 0.0, 6.181], [5.993, 0.0, 7.554], [5.993, 1.998, 8.928], [3.995, 1.998, 10.301], [3.995, 3.995, 0.687], [5.993, 3.995, 2.06], [5.993, 5.993, 3.434], [3.995, 5.993, 4.807], [3.995, 3.995, 6.181], [5.993, 3.995, 7.554], [5.993, 5.993, 8.928], [3.995, 5.993, 10.301]]}, "structure_after_relaxing": {"cell_A": [[7.99, 0.0, 0.0], [0.0, 7.99, 0.0], [0.0, 0.0, 10.991]], "symbols": ["Ge", "Si", "Si", "Si", "Si", "Si", "Si", "Ge", "Si", "Ge", "Si", "Si", "Si", "Ge", "Ge", "Si", "Si", "Si", "Si", "Si", "Si", "Si", "Si", "Si", "Si", "Sn", "Sn", "Si", "Si", "Si", "Si", "Sn"], "positions_A": [[0.011, 0.008, 0.692], [2.007, 0.023, 2.123], [1.978, 1.974, 3.491], [0.008, 1.969, 4.835], [0.031, 0.034, 6.207], [1.985, 0.053, 7.525], [2.025, 1.949, 8.896], [0.032, 2.004, 10.223], [0.105, 4.008, 0.56], [1.974, 3.977, 2.094], [2.005, 6.017, 3.475], [0.124, 6.01, 4.926], [-0.005, 3.955, 6.16], [1.99, 3.931, 7.527], [1.898, 6.034, 8.824], [-0.005, 6.0, 10.263], [3.98, 0.146, 0.773], [5.98, 0.142, 2.031], [6.007, 1.891, 3.561], [3.985, 1.973, 4.841], [3.967, 0.01, 6.229], [6.011, 0.009, 7.527], [5.969, 1.996, 8.894], [3.961, 1.968, 10.252], [3.873, 3.855, 0.64], [6.006, 3.868, 1.992], [5.982, 6.099, 3.529], [3.868, 6.006, 4.936], [4.005, 3.977, 6.181], [6.008, 3.982, 7.516], [6.105, 5.99, 8.826], [4.014, 6.023, 10.306]]}}, "superlattice_before_relaxing": {"cell_A": [[7.99, 0.0, 0.0], [0.0, 7.99, 0.0], [0.0, 0.0, 33.046]], "symbols": ["Si", "Si", "Ge", "Ge", "Si", "Ge", "Si", "Si", "Si", "Ge", "Ge", "Ge", "Ge", "Ge", "Si", "Ge", "Ge", "Ge", "Ge", "Si", "Ge", "Ge", "Ge", "Ge", "Ge", "Ge", "Ge", "Ge", "Ge", "Ge", "Si", "Si", "Si", "Si", "Ge", "Ge", "Si", "Ge", "Ge", "Ge", "Ge", "Ge", "Ge", "Si", "Ge", "Ge", "Ge", "Ge", "Ge", "Si", "Si", "Si", "Si", "Si", "Si", "Ge", "Si", "Ge", "Si", "Si", "Si", "Ge", "Ge", "Si", "Si", "Si", "Si", "Si", "Si", "Si", "Si", "Si", "Si", "Sn", "Sn", "Si", "Si", "Si", "Si", "Sn", "Ge", "Si", "Si", "Si", "Si", "Ge", "Si", "Si", "Si", "Si", "Si", "Si", "Si", "Sn", "Sn", "Si"], "positions_A": [[0.03, 0.026, 0.678], [1.975, 0.001, 2.035], [2.017, 1.966, 3.438], [0.004, 1.967, 4.86], [0.004, 7.984, 6.237], [1.97, 0.003, 7.625], [1.962, 1.994, 8.997], [0.031, 1.994, 10.377], [0.006, 3.969, 0.658], [1.97, 3.994, 2.042], [1.981, 6.024, 3.413], [0.009, 6.025, 4.854], [0.008, 4.004, 6.231], [1.997, 3.992, 7.648], [2.016, 5.997, 8.991], [0.005, 5.995, 10.357], [3.965, 7.96, 0.671], [6.017, 0.006, 2.03], [5.973, 1.992, 3.462], [3.99, 1.992, 4.825], [3.99, 0.027, 6.212], [6.018, 7.966, 7.603], [6.03, 1.989, 9.003], [3.965, 1.989, 10.327], [3.991, 4.025, 0.649], [6.021, 3.989, 2.036], [6.01, 5.997, 3.436], [3.987, 5.998, 4.815], [3.984, 3.968, 6.204], [5.99, 4.019, 7.623], [5.975, 6.001, 8.997], [3.991, 6.001, 10.307], [0.03, 0.026, 11.718], [1.975, 0.001, 13.075], [2.017, 1.966, 14.478], [0.004, 1.967, 15.9], [0.006, 3.969, 11.698], [1.97, 3.994, 13.082], [1.981, 6.024, 14.453], [0.009, 6.025, 15.894], [3.965, 7.96, 11.711], [6.017, 0.006, 13.07], [5.973, 1.992, 14.502], [3.99, 1.992, 15.865], [3.991, 4.025, 11.689], [6.021, 3.989, 13.076], [6.01, 5.997, 14.476], [3.987, 5.998, 15.855], [0.011, 0.008, 17.252], [2.007, 0.023, 18.683], [1.978, 1.974, 20.051], [0.008, 1.969, 21.395], [0.031, 0.034, 22.767], [1.985, 0.053, 24.085], [2.025, 1.949, 25.456], [0.032, 2.004, 26.783], [0.105, 4.008, 17.12], [1.974, 3.977, 18.654], [2.005, 6.017, 20.035], [0.124, 6.01, 21.486], [7.986, 3.955, 22.72], [1.99, 3.931, 24.087], [1.898, 6.034, 25.384], [7.985, 6.0, 26.823], [3.98, 0.146, 17.333], [5.98, 0.142, 18.592], [6.007, 1.891, 20.121], [3.985, 1.973, 21.401], [3.967, 0.01, 22.789], [6.011, 0.009, 24.087], [5.969, 1.996, 25.454], [3.961, 1.968, 26.812], [3.873, 3.855, 17.2], [6.006, 3.868, 18.552], [5.982, 6.099, 20.089], [3.868, 6.006, 21.496], [4.005, 3.977, 22.741], [6.008, 3.982, 24.076], [6.105, 5.99, 25.386], [4.014, 6.023, 26.866], [0.011, 0.008, 28.243], [2.007, 0.023, 29.674], [1.978, 1.974, 31.042], [0.008, 1.969, 32.386], [0.105, 4.008, 28.111], [1.974, 3.977, 29.645], [2.005, 6.017, 31.026], [0.124, 6.01, 32.477], [3.98, 0.146, 28.324], [5.98, 0.142, 29.582], [6.007, 1.891, 31.112], [3.985, 1.973, 32.392], [3.873, 3.855, 28.191], [6.006, 3.868, 29.543], [5.982, 6.099, 31.08], [3.868, 6.006, 32.487]]}, "superlattice_after_relaxing": {"cell_A": [[7.99, 0.0, 0.0], [0.0, 7.99, 0.0], [0.0, 0.0, 33.046]], "symbols": ["Si", "Si", "Ge", "Ge", "Si", "Ge", "Si", "Si", "Si", "Ge", "Ge", "Ge", "Ge", "Ge", "Si", "Ge", "Ge", "Ge", "Ge", "Si", "Ge", "Ge", "Ge", "Ge", "Ge", "Ge", "Ge", "Ge", "Ge", "Ge", "Si", "Si", "Si", "Si", "Ge", "Ge", "Si", "Ge", "Ge", "Ge", "Ge", "Ge", "Ge", "Si", "Ge", "Ge", "Ge", "Ge", "Ge", "Si", "Si", "Si", "Si", "Si", "Si", "Ge", "Si", "Ge", "Si", "Si", "Si", "Ge", "Ge", "Si", "Si", "Si", "Si", "Si", "Si", "Si", "Si", "Si", "Si", "Sn", "Sn", "Si", "Si", "Si", "Si", "Sn", "Ge", "Si", "Si", "Si", "Si", "Ge", "Si", "Si", "Si", "Si", "Si", "Si", "Si", "Sn", "Sn", "Si"], "positions_A": [[0.074, 0.009, 0.726], [1.973, 0.031, 2.115], [2.005, 1.971, 3.514], [-0.019, 1.969, 4.892], [-0.004, 7.975, 6.246], [1.965, 0.004, 7.635], [1.957, 1.994, 9.014], [0.025, 2.0, 10.396], [0.029, 3.973, 0.654], [1.966, 3.953, 2.074], [1.988, 6.009, 3.422], [0.002, 6.02, 4.849], [-0.003, 4.01, 6.246], [1.993, 3.991, 7.66], [2.012, 5.998, 9.004], [-0.005, 5.994, 10.365], [3.908, 8.011, 0.698], [6.006, -0.003, 2.017], [5.975, 1.991, 3.452], [4.003, 1.995, 4.845], [3.993, 0.025, 6.224], [6.019, 7.962, 7.616], [6.032, 1.991, 9.013], [3.968, 1.991, 10.338], [3.961, 3.964, 0.645], [6.017, 3.989, 2.014], [5.994, 5.991, 3.432], [3.985, 5.989, 4.833], [3.989, 3.966, 6.226], [5.989, 4.022, 7.641], [5.974, 5.999, 9.004], [3.997, 6.004, 10.307], [0.015, 0.023, 11.72], [1.973, -0.009, 13.036], [2.03, 1.947, 14.407], [0.067, 2.003, 15.854], [-0.001, 3.977, 11.721], [1.98, 4.015, 13.083], [1.984, 6.056, 14.455], [0.031, 6.008, 15.918], [3.979, 7.955, 11.715], [6.018, 0.01, 13.107], [5.965, 2.003, 14.543], [3.932, 1.978, 15.866], [3.996, 4.035, 11.691], [6.01, 3.996, 13.104], [6.006, 6.0, 14.522], [3.966, 6.034, 15.899], [0.031, 0.039, 17.332], [2.037, 0.01, 18.711], [2.019, 1.976, 20.053], [0.007, 1.969, 21.354], [0.032, 0.043, 22.75], [1.985, 0.056, 24.074], [2.027, 1.949, 25.446], [0.029, 2.003, 26.762], [0.136, 3.981, 17.194], [2.016, 3.993, 18.68], [2.015, 6.018, 20.064], [0.126, 6.009, 21.491], [7.986, 3.946, 22.704], [1.99, 3.927, 24.074], [1.897, 6.033, 25.37], [7.98, 5.998, 26.801], [3.963, 0.055, 17.285], [5.954, 0.124, 18.584], [5.977, 1.891, 20.095], [3.995, 1.973, 21.418], [3.974, 0.01, 22.793], [6.017, 0.012, 24.077], [5.97, 1.995, 25.439], [3.967, 1.969, 26.799], [3.864, 3.964, 17.146], [5.982, 3.88, 18.535], [5.987, 6.094, 20.096], [3.88, 6.005, 21.509], [4.012, 3.977, 22.745], [6.013, 3.978, 24.066], [6.108, 5.989, 25.366], [4.02, 6.02, 26.851], [0.004, 0.005, 28.212], [1.997, 0.022, 29.632], [1.959, 1.971, 30.994], [0.03, 1.96, 32.401], [0.096, 4.007, 28.082], [1.962, 3.974, 29.604], [1.992, 6.017, 30.971], [0.145, 6.013, 32.456], [3.985, 0.146, 28.308], [5.988, 0.141, 29.568], [6.024, 1.883, 31.108], [3.962, 1.968, 32.311], [3.882, 3.852, 28.18], [6.016, 3.865, 29.54], [5.991, 6.102, 31.072], [3.844, 6.006, 32.418]]}, "run_times": ["r²SCAN+rVV10 relaxation of the 32-atom cell in our DFT code, 2 runs (32 atoms): 16 to 43 s each on 16 vCPUs (Intel Xeon).", "HSE06 levels of the 32-atom cell in our DFT code, 2 runs (32 atoms): 16 to 34 s each on 16 vCPUs (AMD EPYC, Intel Xeon).", "r²SCAN+rVV10 relaxation of a random cell of 256 atoms in our DFT code, 8 runs (256 atoms): 112 to 404 s each on 32 vCPUs (AMD EPYC, Intel Xeon).", "HSE06 levels of a random cell of 256 atoms in our DFT code, 8 runs (256 atoms): 22 to 25 s each on one H100."]}